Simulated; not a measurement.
{"formula": "Au", "space_group": "Fm-3m", "property": "sound speeds, the Debye temperature, and rough estimates of the thermal conductivity", "method": {"name": "Christoffel's equation for sound, starting from the crystal as relaxed in r²SCAN+D3", "program": "dft", "run_in": "r²SCAN+D3", "by_quantity": ["Debye temperature, longitudinal speed of sound, transverse speed of sound: r²SCAN+D3, from the elastic constants"], "in_general": "The elastic constants, from strained cells in the ground state's own method, give the speeds and the Debye temperature. Cahill's model gives the conductivity of a glass, and Slack's formula a rough one for the crystal, with no scattering calculated and the anharmonicity guessed from Poisson's ratio. In our test on 51 measured crystals, with r²SCAN's elastic constants, Slack's was typically off by a factor of 2.6, either way. The ground state's own program gives the stresses. Our own scripts fit the elastic constants to them, and apply the published formulas."}, "values": {"longitudinal_sound_speed_of_a_polycrystal_in_km/s": 3.2, "shear_sound_speed_of_a_polycrystal_in_km/s": 1.07, "Debye_mean_of_the_sound_speeds_in_km/s": 1.2, "highest_sound_speed_in_any_direction_in_km/s": 3.31, "lowest_sound_speed_in_any_direction_in_km/s": 0.8, "acoustic_impedance_of_a_polycrystal_in_MRayl": 60.8, "Debye_temperature_from_the_elastic_constants_in_K": 139, "least_lattice_thermal_conductivity_at_300_K_by_Cahill's_model_in_W/(m_K)": 0.43, "lattice_thermal_conductivity_at_300_K_by_Slack's_formula_in_W/(m_K)": null}, "structure": {"cell": {"a": 4.099}, "sites": [["Au", "4a", 0, 0, 0]], "relaxed_in": "r²SCAN+D3", "starting_structure": "a measured one from the Crystallography Open Database"}, "notes_on_the_results": {"notes": ["Sound, from the elastic constants by the DFT code's r²SCAN+D3: in a polycrystal 3.20 km/s lengthwise and 1.07 in shear, from a bulk modulus of 166 GPa, a shear modulus of 21.7 GPa and a density of 19.00 g/cm³. Its acoustic impedance is 60.8 MRayl.", "The three waves' speeds in km/s are 3.10, 1.29 and 1.29 along a. Over all directions they range from 0.80 to 3.31.", "Debye temperature: 139 K, from a mean speed of 1.20 km/s, which is over the single crystal's directions and weights the slowest waves most.", "Cahill's model gives 0.43 W/(m K) at 300 K for the conductivity that its lattice would have as a glass, which is roughly the least that it could have.", "In r²SCAN+D3 it is a metal, whose electrons carry and scatter heat, so Slack's estimate is left out."]}, "run_times": {"this_calculation": ["r²SCAN+D3 relaxation in a fixed cell for the elastic constants, 2 runs (1 atom, 28×28×28 k-mesh, 1 step): 14 to 16 s each on 16 vCPUs (AMD EPYC)."]}}